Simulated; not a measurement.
{"formula": "C8H14Cu2N6O5", "space_group": "C2/c", "property": "refractive index and optical absorption", "method": {"name": "r²SCAN+rVV10 by independent particles, moved to HSE06's gap, without excitons, local fields, phonons or spin–orbit coupling", "program": "dft", "known_error": "We have no test on magnets, and in our tests on 54 other crystals with direct gaps over 1.2 eV, it missed the refractive index measured below the gap by 3% on average."}, "notes": ["The onsets share the error of HSE06's gap. In our tests on nine magnetic oxides of copper, HSE06's gap was always wider than the measured one, by 1.4 eV on average.", "The remaining notes are on the crystal's structure and ground state.", "r²SCAN binds monovalent Cu in oxides too weakly against divalent Cu and the metal, by about 0.1 eV for each Cu atom in our test against measurement. So it makes Cu₂O unstable against CuO and Cu, though the real one is stable.", "Without a U, the gap in r²SCAN+rVV10 of a compound with moments on an open d shell can be several times too narrow.", "r²SCAN+rVV10 can choose the wrong magnetic order, or give one to a crystal that really has none."], "caution": "Some of these results are doubtful; see the notes after them.", "structure": {"cell": {"a": 12.894, "b": 6.255, "c": 16.031, "beta": 107.61}, "sites": [["Cu", "8f", 0.0522, 0.2342, 0.0154], ["C", "8f", 0.1077, 0.4054, 0.1888], ["C", "8f", 0.1845, 0.1937, 0.5769], ["C", "8f", 0.2141, 0.3215, 0.1781], ["C", "8f", 0.2271, 0.2295, 0.9514], ["O", "4e", 0, 0.9338, 0.25], ["O", "8f", 0.1239, 0.2241, 0.9167], ["O", "8f", 0.219, 0.2855, 0.399], ["N", "8f", 0.0164, 0.2891, 0.1273], ["N", "8f", 0.0888, 0.164, 0.5572], ["N", "8f", 0.1971, 0.2961, 0.0854], ["H", "8f", 0.0067, 0.144, 0.1533], ["H", "8f", 0.0415, 0.1566, 0.7979], ["H", "8f", 0.0554, 0.3683, 0.3839], ["H", "8f", 0.0979, 0.4256, 0.6716], ["H", "8f", 0.1075, 0.3849, 0.2564], ["H", "8f", 0.2175, 0.0721, 0.7921], ["H", "8f", 0.2333, 0.1651, 0.2098]], "relaxed_in": "r²SCAN+rVV10", "starting_structure": "a measured one from the Crystallography Open Database"}, "values": {"refractive_index_at_long_wavelengths": 1.72, "electronic_permittivity": 2.97, "refractive_index_at_589_nm": 1.76, "refractive_index_at_589_nm_by_polarisation": {"along b": 1.56, "perpendicular to the ab plane": 1.69, "along a": 2.01}, "birefringence_at_long_wavelengths": 0.392, "birefringence_at_589_nm": 0.452, "abbe_number": 23, "onset_of_direct_absorption_at_1_per_μm_eV": 3.9, "onset_above_band_gap_eV": 0.02, "onset_of_direct_absorption_at_10_per_μm_eV": 3.9, "direct_absorption_at_589_nm_per_μm": 0, "efficiency_of_an_ideal_solar_cell_0.5_μm_thick_by_direct_absorption_percent": 0.1}, "ground_state": {"method": "r²SCAN+rVV10", "program": "dft", "energy_above_hull_meV_per_atom": 168, "magnetic_order": "antiferromagnetic"}, "notes_on_the_results": {"notes": ["Every transition is moved up by 2.14 eV, which makes the least direct gap 3.90 eV, as in HSE06. The band gap in HSE06 is 3.88 eV, and without phonons nothing is absorbed between the two.", "The transition across r²SCAN+rVV10's least direct gap is weak: its Kane energy 2|p|²/m is 0.15 eV, as a mean over polarisations. Several states lie at each end, and the Kane energy is summed over those at one end. The first transition at that point whose mean Kane energy is 1 eV or more lies 2.18 eV higher. But absorption is strong just above that gap, so the transition across the least direct gap doesn't describe the edge.", "Some polarisation reaches 1 per μm at 3.90 eV, and each has done so by 4.31 eV. But they don't all reach it at once until 4.89 eV.", "Up to 11 eV, the mean ε₂, smoothed by 0.1 eV, has 7 peaks, of which the lowest in energy and the most prominent are 3.2 at 4.0 eV, 0.97 at 5.0 eV, 1.6 at 6.1 eV and 2.8 at 9.9 eV.", "The shift exceeds the gap that it corrects, so the strength of the absorption near the edge is uncertain. Where that absorption is strong, the index is uncertain too, even at long wavelengths. In a magnet one shift for all transitions is crude, and those within an ion's own shell, which colour many such crystals, are missing. Local fields, which are strong in a molecule or a molecular ion, would lower the index most along its bonds, and can halve the birefringence, though they hardly changed a carbonate's.", "The remaining notes are on the crystal's structure and ground state.", "Its volume ends 10% smaller and its cell's b ends 9% shorter than in the measured structure from which it began. The calculation leaves out thermal and zero-point expansion."]}, "run_times": {"this_property": ["HSE06 single point with band energies (140 atoms, 4 k-points, bands at 3 k-points, spin-polarised): 3.6 min on 32 vCPUs (Intel Xeon).", "r²SCAN+rVV10 single point with independent-particle optics (140 atoms, 36 k-points, 18-point k-mesh for the optics, 602 bands, k·p interpolation between the k-points, spin-polarised): 6.5 min on 16 vCPUs (Intel Xeon).", "r²SCAN+rVV10 single point with independent-particle optics (140 atoms, 36 k-points, 1 k-point for the optics, 175 empty bands, spin-polarised): 8.1 min on 16 vCPUs (Intel Xeon).", "Together these used 5.8 vCPU-hours."]}}